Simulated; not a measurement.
{"formula": "V5Ni2Rh5", "space_group": "C2/m", "property": "relaxed structure and formation energy", "method": {"name": "r²SCAN", "program": "dft", "known_error": "On magnetic metals in our tests, it missed measured formation enthalpies by 0.08 eV per atom and volumes by 2% on average. Its competing phases and elements may have used any of our builds. Put on one zero, their energies agreed within 0.13 meV per atom in nine of ten, but about one magnetic run in fifty ended in another state."}, "notes": ["A learned potential took the relaxation's first steps, and DFT finished it. No distortion of lower symmetry was looked for, except any that an order of spins or orbitals brings, so the crystal may be unstable against one.", "The hull is built from a list of measured and predicted phases of these elements, in the same method. Most of those were relaxed by a learned potential and then loosely by DFT, which in a few left the potential's cell as it was.", "In our tests the cohesive energies of 22 transition metals missed by 0.4 eV per atom on average, and a compound carries its elements' errors in proportion.", "The states at the Fermi level are averaged over about 0.1 eV.", "A label such as V1 counts that element's sites, in the structure's order.", "The formation energy is relative to bcc V, ferromagnetic fcc Ni and fcc Rh.", "Our list of phases has no other structure of this formula, so none was compared."], "caution": "Some of these results are doubtful; see the notes after them.", "structure": {"cell": {"a": 12.159, "b": 4.191, "c": 7.239, "beta": 122.82}, "sites": [["V", "2a", 0, 0, 0], ["V", "4i", 0.0757, 0, 0.3838], ["V", "4i", 0.2394, 0, 0.1902], ["Ni", "4i", 0.1526, 0, 0.7696], ["Rh", "2d", 0, 0.5, 0.5], ["Rh", "4i", 0.3221, 0, 0.6439], ["Rh", "4i", 0.3995, 0, 0.0709]], "relaxed_in": "r²SCAN", "before_relaxation": {"source": "a calculated one from the Alexandria database", "space_group": "C2/m", "cell": {"a": 12.289, "b": 4.229, "c": 7.312, "beta": 122.91}, "sites": [["V", "2a", 0, 0, 0], ["V", "4i", 0.0748, 0, 0.3814], ["V", "4i", 0.2383, 0, 0.1903], ["Ni", "4i", 0.1532, 0, 0.7698], ["Rh", "2d", 0, 0.5, 0.5], ["Rh", "4i", 0.3217, 0, 0.6438], ["Rh", "4i", 0.3999, 0, 0.0714]]}}, "values": {"formation_energy_eV_per_atom": -0.314, "energy_above_hull_meV_per_atom": 78, "cohesive_energy_eV_per_atom": 5.3, "band_gap_eV": 0.0, "states_at_fermi_level_per_eV_per_atom": 0.55, "unenhanced_sommerfeld_coefficient_mJ_per_K2_per_mol_of_atoms": 1.29, "density_g_per_cm3": 9.5, "volume_Å3_per_atom": 12.92, "magnetic_order": "antiferromagnetic", "kind_of_order_is_decided_in_this_method": false, "net_moment_μB_per_formula_unit": 0.0, "dimensions_of_bonding": 3, "is_polar": false, "nearest_neighbours_Å": {"V–Ni": 2.37, "V–V": 2.41, "V–Rh": 2.5}, "neighbours": {"V1": "4 V (2 at 2.41 and 2 at 2.45 Å), 8 Rh (4 at 2.61 and 4 at 3.11 Å) and 2 Ni at 3.09 Å", "V2": "2 Ni at 2.37 and 2.42 Å, 3 V (1 at 2.41, 1 at 2.99 and 1 at 3.10 Å) and 7 Rh (5 at 2.50 to 2.60 and 2 at 2.97 Å)", "V3": "3 Ni (2 at 2.41 and 1 at 2.63 Å), 2 V at 2.45 and 2.99 Å and 7 Rh (1 at 2.52, 5 at 2.71 and 1 at 2.87 Å)", "Ni": "5 V at 2.37 to 2.63 Å and 6 Rh at 2.58 to 2.78 Å", "Rh1": "6 V (4 at 2.60 and 2 at 2.71 Å), 4 Rh (2 at 2.65 and 2 at 2.86 Å) and 4 Ni at 2.78 Å", "Rh2": "8 V at 2.50 to 3.11 Å, 1 Ni at 2.67 Å and 5 Rh at 2.70 to 2.86 Å", "Rh3": "7 V at 2.52 to 2.97 Å, 3 Ni (1 at 2.58 and 2 at 2.63 Å) and 4 Rh at 2.65 to 3.12 Å"}, "shortest_distances_of_other_pairs_Å": {"Ni–Ni": 3.54}, "lowest_mixture_of_other_formulas": [{"formula": "VRh", "space_group": "Cmmm", "share_of_atoms": 0.667, "formation_energy_eV_per_atom": -0.442, "structure_is_from": "the Materials Project"}, {"formula": "VNi3", "space_group": "I4/mmm", "share_of_atoms": 0.222, "formation_energy_eV_per_atom": -0.223, "structure_is_from": "the Materials Project"}, {"formula": "VRh3", "space_group": "P6_3/mmc", "share_of_atoms": 0.111, "formation_energy_eV_per_atom": -0.424, "structure_is_from": "the Materials Project"}], "energy_above_that_mixture_meV_per_atom": 78}, "notes_on_the_results": {"notes": ["The VRh₃ in the mixture lies 9 meV per atom below a measured form, which is in space group Pm-3m (COD 1523066).", "The magnetic order is undecided, since the lowest states are too close to rank with confidence. Only some starts reach its moments, and DFT often gives such a metal moments that the real one lacks, so this one's may not be real."]}, "run_times": {"relaxation_and_ground_state": ["The learned potential PET-OMat, first guess at the structure, which DFT may not use (12 atoms): 6 s on 4 vCPUs (AMD EPYC).", "r²SCAN single point, 3 runs (12 atoms): from 29 s (288 k-points, light settings) to 38 s (72 k-points, spin-polarised) on 4 vCPUs (Intel Xeon), summing to 99 s.", "r²SCAN single point, 12 runs: from 7 s (12 atoms, 360 k-points, light settings) to 3.8 min (24 atoms, 288 k-points, spin-polarised) on 16 vCPUs (Intel Xeon), summing to 11 min.", "r²SCAN relaxation, 3 runs: from 15 s (12 atoms, 240 k-points, 5 steps) to 6.0 min (24 atoms, 288 k-points, spin-polarised, 5 steps) on 16 vCPUs (Intel Xeon), summing to 6.6 min.", "r²SCAN single point with band energies, 2 runs (24 atoms, 288 k-points, bands at 194 k-points, spin-polarised): 4.5 to 4.9 min each on 16 vCPUs (Intel Xeon).", "Together these used 7.4 vCPU-hours."]}}